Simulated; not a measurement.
{"formula": "ZnO", "space_group": "R3m", "property": "dielectric response", "method": {"name": "r²SCAN perturbation theory, at 0 K", "program": "dft", "known_error": "In our tests against measurements, in r²SCAN, electronic permittivities of main-group and closed-shell compounds were typically 4% too high (65 crystals), and static ones under 20 were 4% off (85, mostly measured at room temperature)."}, "notes": ["In our tests on crystals that have gaps under 1.5 eV and no Pb or Bi, the electronic permittivity was up to 40% off.", "The indices and the reflectance, at normal incidence, hold well below the gap and above the vibrations, and the polarisability is by Clausius and Mossotti's relation. A single permittivity is a mean over directions, and the single index and the reflectance follow from the mean electronic permittivity. The principal indices are listed lowest first, and the birefringence is their spread.", "Tensors have x along a and y in the plane of a and b, and a Born tensor is that of the atom at its site's listed position, with a row for each direction of the field. An element's sites are numbered in the structure's order.", "The listed frequencies are harmonic, at Γ and transverse, with each degenerate set given once. Stability away from Γ wasn't calculated.", "The static permittivity is for a cell that keeps its shape, so it leaves out any part from a piezoelectric strain.", "The remaining notes are on the crystal's structure and ground state.", "The gap of an oxide of Zn, Cd, In or tetravalent Sn in r²SCAN is often half the real one."], "caution": "Some of these results are doubtful; see the notes after them.", "values": {"static_permittivity": 9.16, "electronic_permittivity": 4.42, "ionic_permittivity": 4.74, "refractive_index": 2.1, "principal_refractive_indices": [2.099, 2.099, 2.109], "birefringence": 0.009, "reflectance_below_the_gap": 0.126, "electronic_polarisability_Å3_per_formula_unit": 3.0, "static_permittivity_tensor": [[8.98, 0, 0], [0, 8.98, 0], [0, 0, 9.5]], "electronic_permittivity_tensor": [[4.41, 0, 0], [0, 4.41, 0], [0, 0, 4.45]], "born_charges_e": [{"site": "Zn1", "mean": 2.11, "tensor": [[2.11, 0, 0], [0, 2.11, 0], [0, 0, 2.09]]}, {"site": "Zn2", "mean": 2.11, "tensor": [[2.09, 0, 0], [0, 2.09, 0], [0, 0, 2.16]]}, {"site": "Zn3", "mean": 2.1, "tensor": [[2.09, 0, 0], [0, 2.09, 0], [0, 0, 2.14]]}, {"site": "O1", "mean": -2.11, "tensor": [[-2.09, 0, 0], [0, -2.09, 0], [0, 0, -2.14]]}, {"site": "O2", "mean": -2.11, "tensor": [[-2.1, 0, 0], [0, -2.1, 0], [0, 0, -2.14]]}, {"site": "O3", "mean": -2.1}], "infrared_active_frequencies_cm-1": [79, 82, 227, 227, 381, 395, 420, 422, 550, 553], "permittivity_that_each_adds": [0.0, 0.0, 0.0, 0.0, 1.68, 3.04, 0.0, 0.0, 0.0, 0.0], "other_optical_frequencies_cm-1": [], "highest_polar_longitudinal_frequency_cm-1": 564}, "measured": ["Measured on ZnO (P63mc): electronic permittivity 3.72.", "Measured on ZnO (P63mc): electronic permittivity 3.7 (optical frequencies).", "Measured on ZnO (P63mc): highest zone-centre phonon 551.7 cm⁻¹ (single crystal, 10 K, inelastic neutron scattering).", "Measured on ZnO (P63mc): highest zone-centre phonon 552 cm⁻¹ (the silent B1 mode, at 10 K, by inelastic neutron scattering, on a single crystal).", "Measured on ZnO (P63mc): refractive index 2.008 (298 K).", "Measured on ZnO (P63mc): refractive index 2.1 (at 525 nm, approximate, for 500-550 nm).", "Measured on ZnO (P63mc): refractive index 2.1 (at 550 nm, transparent contact layer material).", "Measured on ZnO (hexagonal, P63mc): size of the birefringence 0.016 (at 589 nm).", "Measured on ZnO (zincite, P63mc): size of the birefringence 0.016 (at 589 nm, natural crystal, 99.63% ZnO).", "Measured on ZnO (zincite, P63mc): size of the birefringence 0.016 (at 589 nm, uniaxial positive).", "Measured on ZnO (P63mc): static permittivity 9.26.", "Measured on ZnO (P63mc): static permittivity 8.8 (longitudinal-mode transducer).", "Measured on ZnO (P63mc): static permittivity 8.5 (300 K).", "Measured on ZnO (wurtzite, P63mc): zone-centre LO phonon 579 cm⁻¹ (E1, Raman).", "Measured on ZnO (wurtzite, P63mc): zone-centre LO phonon 583 cm⁻¹ (E1 (E perpendicular to c)).", "Measured on ZnO (hexagonal, P63mc): zone-centre LO phonon 72 meV (300 K)."], "structure": {"cell": {"a": 3.229, "c": 23.531}, "sites": [["Zn", "3a", 0, 0, 0], ["Zn", "3a", 0, 0, 0.2221], ["Zn", "3a", 0, 0, 0.4444], ["O", "3a", 0, 0, 0.0839], ["O", "3a", 0, 0, 0.3062], ["O", "3a", 0, 0, 0.5283]], "relaxed_in": "r²SCAN", "starting_structure": "a calculated one from the Open Quantum Materials Database"}, "ground_state": {"method": "r²SCAN", "program": "dft", "energy_above_hull_meV_per_atom": 0, "magnetic_order": "none"}, "notes_on_the_results": {"notes": ["The k-mesh may be coarse for the vibrations. It wasn't refined further, since a small error in their forces would change the static permittivity by under 4%.", "The least direct gap is only 1.20 eV in r²SCAN, whose gaps are usually too narrow, so the electronic permittivity and the figures that grow with it may be too large. In our tests r²SCAN's ε∞ was 7% above measurement in GaAs, but 29% in Cu₂O, whose band edge has d states.", "Of the 4.74 that the ions add to the mean permittivity, 3.04 comes from the vibration at 395 cm⁻¹ (kinetic energy 80% O and 20% Zn) and 1.68 from that at 381 cm⁻¹ (80% O and 20% Zn). The polar vibrations' mean frequency, weighted by what each adds and taken over inverse squares, is 390 cm⁻¹.", "The lowest optical vibration's kinetic energy is 85% Zn and 15% O, and the highest one's 93% O."]}, "run_times": {"this_property": ["r²SCAN DFPT Γ-point phonons, permittivity and Born charges with their ground state (6 atoms, 432 k-points, 1,024-point k-mesh for the density and further k-points of its own for the field's response): 48 s on 16 vCPUs (AMD EPYC)."]}}